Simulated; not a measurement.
{"formula": "SrCa2SnTe4", "space_group": "P2/m", "property": "band gap under pressure", "method": {"name": "r²SCAN+rVV10, from cells of slightly less and more volume with the shape and atoms relaxed, at 0 K", "program": "dft", "known_error": "In our tests of r²SCAN on nine mostly stiff crystals without moments, the gap's dE/d ln V was on average 1.0 eV from the measured one and its dE/dP 7 meV per GPa, though a soft crystal's error per GPa can be many times that."}, "notes": ["The slopes leave out spin–orbit coupling, which can change them.", "The remaining notes are on the crystal's structure and ground state.", "The gap in r²SCAN+rVV10 is typically 20 to 30% too narrow, by our tests."], "caution": "Some of these results are doubtful; see the notes after them.", "structure": {"cell": {"a": 7.885, "b": 4.548, "c": 7.912, "beta": 109.41}, "sites": [["Sr", "1a", 0, 0, 0], ["Ca", "1f", 0, 0.5, 0.5], ["Ca", "1g", 0.5, 0, 0.5], ["Sn", "1e", 0.5, 0.5, 0], ["Te", "2m", 0.2536, 0, 0.7444], ["Te", "2n", 0.2584, 0.5, 0.2593]], "relaxed_in": "r²SCAN+rVV10", "starting_structure": "a calculated one from the Alexandria database"}, "values": {"gap_slope_with_pressure_meV_per_GPa": null, "gap_slope_with_log_volume_eV": null, "least_direct_gap_slope_with_log_volume_eV": -0.14, "hydrostatic_bulk_modulus_GPa": 41.2}, "ground_state": {"method": "r²SCAN+rVV10", "program": "dft", "energy_above_hull_meV_per_atom": 35, "band_gap_eV": 1.96, "band_gap_with_spin_orbit_eV": 1.89, "magnetic_order": "none"}, "notes_on_the_results": {"notes": ["With 2% less and more volume (steps of 0.02 in ln V), and the shape and atoms relaxed, the pressure changes by +0.86 and −0.79 GPa, which is a bulk modulus of 41.2 GPa. Each 1% of volume changes a by 0.34%, b by 0.35% and c by 0.32%, and the angles too.", "The r²SCAN+rVV10 gap changes by −82 meV when squeezed and by +46 meV when stretched. Those make no single slope, as the bottom of the conduction bands moves to another k-point when stretched. The squeezed side alone gives a dE/d ln V of 4.10 eV and the stretched side 2.28, and neither counts as a result.", "The least direct gap changes by +2 meV when squeezed and by −4 meV when stretched, so its dE/d ln V is −0.14 eV and its dE/dP is 3.4 meV per GPa.", "A slope of under 1 eV in the volume is within the method's error, so even its sign is unsure."]}, "run_times": {"this_property": ["r²SCAN+rVV10 relaxation in a fixed cell, 7 runs (8 atoms, 128 k-points): from 8 s (1 step) to 15 s (3 steps) on 16 vCPUs (AMD EPYC), summing to 76 s.", "r²SCAN+rVV10 single point with band energies, 3 runs (8 atoms, 32 k-points, bands at 46 k-points): 14 to 17 s each on 4 vCPUs (AMD EPYC), summing to 46 s.", "Together these used 23 vCPU-minutes."]}}